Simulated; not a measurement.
{"film": "amorphous In–Ga–Zn oxide (In:Ga:Zn = 5:1:3)", "defect": "one added H", "method": "Plane-wave PAW DFT in VASP 6.6.1, with the potentials In_d, Ga_d_GW, Zn, O and H, at 450 eV, in a periodic amorphous cell of about 72 metal atoms, made self-consistent at the one k-point (¼, ¼, ¼). Each run begins with a rough one in PBEsol, which in a charged cell gives a BRMIX warning, as it starts from neutral atoms. Every run is a single point at a structure that r²SCAN relaxed in our DFT code, in a cell that a learned potential had quenched. A defect's structure is a minimum from a search about one site. It needn't be the lowest there, nor its charge the stable one. The cell has one defect for about 100 O, and a uniform background cancels any charge. Its O are matched to the perfect film's by the least movement, which also names any vacant site, and a distance from the defect is from the nearest of that site and its H. r²SCAN and LAK are meta-GGAs, and HSE06 is a screened hybrid. A quadrupole coupling, as NMR sees it, is C_Q = eQV_zz/h, where V_zz is the largest principal value in size of the electric field gradient at the nucleus, with the atoms at rest and no spin. η is that tensor's asymmetry, from 0 to 1, and near 1 the sign of C_Q means little. Q is 2.85783 for ²H, −25.58 for ¹⁷O, 772 for ¹¹⁵In, 107 for ⁷¹Ga and 122 for ⁶⁷Zn, in mb (Pyykkö, Mol. Phys. 116, 1328, 2018), the last good to 8%. The cores are frozen, so their polarisation is left out. The atoms described are any H, any hydroxyl's O, the nearest metal to any H on metal and, where electrons are trapped, the nearby metal or pair of metals whose spheres gain most s electrons in r²SCAN. Beside an H, those must also match the metals that hold the electrons in our DFT code. If that leaves no O or no metal, the most changed one is added, which is that within 4 Å whose 1s level the defect moves most, up or down. In, Ga and Zn count as bonded to O within 2.65, 2.35 and 2.5 Å, and to H within 2.45, 2.2 and 2.25, and H to O within 1.3.", "film's_making": "The film is modelled by 6 cubic, periodic and stoichiometric cells of 168 atoms, with no surface and no hydrogen of their own. A learned potential cooled each from a melt, at 10 K/ps from 1,900 to 700 K, at no pressure. 2 more of this film's cells were dropped for beginning to crystallise. r²SCAN relaxed the cells to zero pressure, though a cube keeps a shear stress of about 1 GPa, and aged them: it put a vacancy (neutral, and +2) or a proton at each O, or a hydride beside each metal atom, relaxed, undid that and relaxed again, and kept any form that was over 0.04 eV lower with no O–O or metal–metal bond. A wider search can still find lower ones. A sputtered or ALD film isn't made so, and its structure may differ.", "known_errors": "Against PySCF's r²SCAN with all electrons in 11 small molecules, the gradients at In, Ga and Zn were on average 10 to 12% too small with the usual potentials, and 2 to 4% with semicore ones, which free the next s and p shells. With either they were about 4% too small at O, and 3% too large at H. In four cells of amorphous InGaZnO₄, semicore potentials raised In's by 10%, Ga's by 9% and Zn's by 4%. No value here is corrected for that. In five defects' cells with the usual potentials, a cutoff of 600 eV or four k-points moved an element's in r²SCAN by under 1% on average. No larger cell was tried, and no second code has repeated a film.", "lab_check": "Against seven measured couplings of Zn, Ga and O in crystalline oxides and hydroxides, r²SCAN's median miss was 20%, which misses our bar of 15%, LAK's 20% and HSE06's 18%. r²SCAN's were 20 to 26% too small at three Ga, 43% at the one Zn, and up to 17% too large at three O. With semicore potentials, which we tried afterwards, its median miss was 18%. We found none at In or H, or in a film.", "series": "Quadrupole couplings: added H atoms in amorphous In–Ga–Zn oxide (In:Ga:Zn = 5:1:3)", "cell": {"name": "cell 6, site 143", "atoms_with_no_defect": "In40 Ga8 Zn24 O96", "side_Å": 12.89, "film's_density_g/cm³": 6.31}, "charge": "−1", "hydrogen_is": "a hydroxyl", "atoms_within_4_Å_of_the_defect_or_described_below,_by_their_numbers_in_this_cell,_xyz_in_Å": "H 168: 0.00 0.00 0.00; O 120: 0.97 0.25 0.02; O 96: -1.58 -0.45 -0.31; Zn 69: -1.72 1.53 0.42; Zn 53: 0.83 1.57 -1.60; In 23: 1.78 -1.72 0.02; O 114: -1.16 2.08 -1.30; Zn 64: -1.56 -2.19 0.53; Ga 44: -1.63 -0.46 -2.20; In 5: 1.23 1.57 2.12; O 77: -0.16 0.37 -3.00; O 74: -0.55 2.80 1.48; O 162: 0.06 -3.39 -0.08; O 143: -1.40 -1.80 2.52; O 76: 1.77 -2.26 -2.03; O 148: 1.67 -2.49 1.92; In 39: -0.86 0.01 3.49; O 102: 1.41 3.26 -0.66; O 105: -1.25 -2.26 -2.67; O 122: 2.64 0.61 -2.62", "about_this_form": ["This form is a minimum in r²SCAN, but not in HSE06. Relaxing it in HSE06 in our DFT code led to another structure, with a move of 0.6 Å. All values here, HSE06's included, are at r²SCAN's structure.", "A wider search in r²SCAN has since found a lower form at this site and charge.", "In r²SCAN this form's highest filled level lies over the conduction edge or within 0.3 eV of it, so in a larger cell the band may take its electrons.", "Its H is bonded as at charge +1, and metals nearby trap the two further electrons. Except in Ga-rich films with no In, such forms nearly always lie over their site's form at +1 in HSE06, even with the Fermi level at the conduction edge.", "The film doesn't go back once this defect is undone, so its changes include a lasting rearrangement."], "nuclei": [{"nucleus": "²H of atom 168", "is": "a hydroxyl's H", "neighbours_(and_how_many_O_each_metal_has)": "nearest O at 1.002 and 1.67 Å; its O has Zn at 2.09 Å (5 O), In at 2.13 Å (5 O), In at 2.49 Å (5 O)", "C_Q_MHz": {"r²SCAN": 0.186, "LAK": 0.184, "HSE06": 0.187}, "η": {"r²SCAN": 0.1, "LAK": 0.1, "HSE06": 0.1}}, {"nucleus": "¹⁷O of atom 120", "is": "a hydroxyl's O", "neighbours_(and_how_many_O_each_metal_has)": "Zn at 2.09 Å (5 O), In at 2.13 Å (5 O), In at 2.49 Å (5 O); H at 1.002 Å", "from_the_defect_Å": 1.0, "in_the_perfect_film": "Zn at 1.95 Å (4 O), In at 2.06 Å (5 O), In at 2.12 Å (5 O)", "moved_from_there_Å": 0.27, "in_the_perfect_film_in_r²SCAN": {"C_Q_MHz": 4.57, "η": 0.53}, "C_Q_MHz": {"r²SCAN": 3.76, "LAK": -4.13, "HSE06": 3.97}, "η": {"r²SCAN": 0.97, "LAK": 0.9, "HSE06": 0.87}}, {"nucleus": "¹¹⁵In of atom 39", "is": "a metal with a share of the trapped electrons", "neighbours": "O at 2.08, 2.10, 2.13 and 2.30 Å; nearest metal In at 2.94 Å", "from_the_defect_Å": 3.59, "in_the_perfect_film": "O at 2.06, 2.08, 2.08, 2.15 and 2.22 Å; nearest metal Zn at 3.20 Å", "moved_from_there_Å": 0.43, "s_electrons_gained_in_r²SCAN": 0.1, "in_the_perfect_film_in_r²SCAN": {"C_Q_MHz": -178, "η": 0.66}, "C_Q_MHz": {"r²SCAN": -77, "LAK": 74, "HSE06": -77}, "η": {"r²SCAN": 0.72, "LAK": 0.97, "HSE06": 0.96}}, {"nucleus": "¹¹⁵In of atom 5", "is": "a metal with a share of the trapped electrons", "neighbours": "O at 2.15, 2.26, 2.27, 2.31 and 2.49 Å; nearest metal Zn at 2.87 Å", "from_the_defect_Å": 2.91, "in_the_perfect_film": "O at 2.08, 2.10, 2.12, 2.16 and 2.32 Å; nearest metal Zn at 2.77 Å", "moved_from_there_Å": 0.36, "s_electrons_gained_in_r²SCAN": 0.09, "in_the_perfect_film_in_r²SCAN": {"C_Q_MHz": 231, "η": 0.88}, "C_Q_MHz": {"r²SCAN": -234, "LAK": -247, "HSE06": -256}, "η": {"r²SCAN": 0.99, "LAK": 0.94, "HSE06": 0.97}}], "other_atoms_within_4_Å": {"columns": "the atom (and its neighbours), its distance from the defect in Å, C_Q in MHz in the perfect film in r²SCAN, the same here in r²SCAN, LAK and HSE06, and η here in r²SCAN", "rows": ["O 96 (GaZn2) 1.67 4.11 3.68 3.42 3.83 0.45", "Zn 69 (4 O) 2.34 -24.4 20.6 21.0 20.7 0.73", "Zn 53 (5 O, was 4 O) 2.39 18.3 -14.5 -14.9 -14.8 0.93", "In 23 (5 O) 2.48 -148 -214 -213 -224 0.48", "O 114 (GaZn2, was InGaZn) 2.71 5.42 3.86 3.68 4.00 0.76", "Zn 64 (4 O) 2.74 -13.5 -22.0 -22.3 -22.9 0.45", "Ga 44 (4 O) 2.78 -8.9 8.0 8.1 8.3 0.47", "O 77 (InGaZn2) 3.03 -2.71 -2.40 -2.30 -2.49 0.58", "O 74 (In2Zn2) 3.21 2.47 -1.05 -0.98 -1.08 0.71", "O 162 (In4Zn) 3.39 -2.16 -1.29 -1.28 -1.25 0.74", "O 143 (In2Zn2) 3.40 3.39 2.56 2.39 2.68 0.60", "O 76 (In3Zn) 3.51 -2.70 -2.45 -2.32 -2.55 0.29", "O 148 (In3) 3.56 4.92 4.53 4.20 4.80 0.28", "O 102 (In2Zn2) 3.61 2.63 -2.69 -2.68 2.79 0.96", "O 105 (InGa2) 3.71 -4.77 4.62 4.31 4.84 0.94", "O 122 (In2Zn2) 3.76 -1.91 -1.52 -1.48 -1.60 0.94"]}, "run_times": ["r²SCAN ground state, with core levels and field gradients, in VASP, 2 runs (168 to 169 atoms): 742 to 766 s each on 16 vCPUs (AMD EPYC).", "LAK ground state, with core levels and field gradients, in VASP (169 atoms): 983 s on 16 vCPUs (Intel Xeon).", "HSE06 ground state, with core levels and field gradients, in VASP (169 atoms): 2,613 s on 16 vCPUs (Intel Xeon)."]}